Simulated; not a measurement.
{"subject": "A step of wet etching: the Si–O bond of Si(OH)₃–OB(OH)₂, attacked in water by HO₂⁻, keeping its O–O bond, with 3 further water molecules", "context": "The cluster is a free molecule that stands for one site of borosilicate glass, with no lattice to hold it. The etchant is met in the SC-1 clean. Clusters and etchants are crossed systematically, so this needn't be a workable etch, and one step's rate isn't a film's etch rate.", "cluster_smiles": "OB(O)[O:2][Si:1](O)(O)O", "etchant_smiles": "[O-:3]O", "numbered_atoms": "1 is the centre, 2 leaves it, and 3 or an atom like it attacks. Protons on N, O, S and halogens are free to move, so the names are of the starting forms.", "total_charge": -1, "method": {"search": "A learned potential (OrbMol-v2), with a correction for the solvent that we fitted to DFT, searched at random for the complexes, intermediates and saddles, with protons passing directly or by way of the other molecules. It kept only paths on which the named etchant breaks the named bond, though a water may bind the centre too, and which leave the cluster's other bonds whole. So an attack by another of the molecules, on another bond or on a capping group may be faster. Most of that search ran on a quicker network that we taught to copy the potential, which then refined the lowest. All structures are closed shells, so no path by way of radicals, or of the solid's own electrons and holes, was searched.", "structures_and_vibrations": "B3LYP-D4 in PySCF, in a C-PCM continuum of water with SMD's radii (but at least 2 Å for metals), then converged the lowest candidates, followed each saddle downhill to both its ends by relaxations in short steps, and gave the vibrations, by differences of its forces. Its basis is def2-SVP on H to F, and def2-TZVP on heavier atoms without the main groups' f functions, with diffuse functions on N, chalcogens and halogens. Every structure, vibration and energy here is from DFT or beyond. ", "energies": "Final energies are single points by PySCF, in the def2-TZVPD basis with density fitting, in SMD's continuum of water at 25 °C, with SMD18's radii for Br and I and at least 2 Å for each metal. Elements past Kr have def2's scalar-relativistic core potentials, and there is no other relativity, no spin–orbit coupling and no counterpoise correction. The second continuum is C-PCM, with 1.2 times the van der Waals radii (1.32 Å for H, and at least 2.4 Å for metals) and no surface tensions. The values in a vacuum are on the same structures. There most ions with two or more negative charges don't bind their last electrons, which only the basis holds in. CCSD(T) is a composite estimate of its basis limit in a vacuum, with ωB97M-V's solvation energy added: Hartree–Fock in quadruple zeta, MP2's correlation extrapolated from triple and quadruple zeta (both by PySCF), and Psi4's DLPNO-CCSD(T) less its local MP2 in triple zeta, with its normal cut-offs, but for a tight one on pairs and looser ones on triples. The bases are jun-cc-pV(n+d)Z for H, B to F and Al to Cl, cc-pwCVnZ for the d block, and aug-cc-pwCVnZ less its highest diffuse shell for the heavier p block, with core potentials from Cu on. The d block's outer cores and the heavier p block's d shells are correlated, and other cores are frozen. On 14 small reactions of ours, the local approximation was 0.014 eV (0.6% of their mean size) from canonical CCSD(T) on average, and at most 0.04 eV (3%), and bound every complex a little too weakly.", "charges_and_bond_orders": "Charges, Wiberg's bond orders (both in intrinsic atomic orbitals) and frontier levels are ωB97M-V's in SMD. Atoms are numbered by their lines in that point's own structure, and angles are in degrees.", "free_energies": "A free energy adds to each method's energy the zero-point and thermal terms of a rigid rotor and harmonic oscillator, with Grimme's free-rotor entropy for soft modes, at 1 mol/L. Each state is the lowest arrangement that was found for it, with no symmetry number or entropy of conformers, so values are for one bond. Changes of conformer and of hydrogen bonds, the moves of protons away from an intermediate's centre or within the reactants' and products' complexes, and a metal's uptake of water are all taken to be fast.", "barriers_and_rates": "The barrier is the largest rise in free energy along the path, from the separate reactants, their complex, or any intermediate that is reached before that rise's top. B3LYP-D4, with estimated thermal terms, judges which minima off the path are so reached. But where such a minimum seemed deep enough to raise the barrier, and its way in lay within about 30 kJ/mol of that top, ωB97M-V at 25 °C settles it for all methods. Every method's barrier is along the path that is lowest by ωB97M-V, which needn't be its own lowest. Rates are Eyring's, with no tunnelling or recrossing. The continuum is that of pure water at 25 °C at every temperature, which is a rough stand-in for a hot or concentrated bath, and its own entropy is counted in the energy. Bringing molecules together costs a gas's entropy here, so a barrier from the separate reactants probably grows too fast with temperature, by roughly 15 kJ/mol in 100 K, and these rates give no reliable activation energy."}, "known_errors": "These calculations missed their check against measurements, in every method. On 31 measured rates of molecules in water, ωB97M-V's barriers are 13 kJ/mol (17%) off on average, which is over a hundredfold in rate. It orders 49 of 53 clearly different pairs of molecules' rates rightly, but its differences are about as far off as the measured ones are large. Against 19 etch rates of Si, Ge and their compounds, each taken as one site's barrier, it's 27 kJ/mol (30%) off, and orders only 16 of 21 clear pairs rightly, so it doesn't predict selectivities. Its 22 activation energies are 30 kJ/mol (51%) too low on average. No molecule tested an oxidation, fluoride's attack on Si, or any bond of Si or Ge but Si–O, and nothing tested HfO₂, ZrO₂, a low-k film or any III–V compound but AlN. For Si–O bonds, ωB97M-V's barriers are 13 kJ/mol (19%) too high on average for four methylsiloxanes with H₃O⁺ and OH⁻, but 30 (30%) too low against six etch rates of silica. In our own tests, three new searches in place of the one, with an earlier and less thorough way of following them up, moved 102 barriers by 4 kJ/mol (6%) on average, 13 of them by over 10, and by at most 26. Converging and vibrating the structures again in a triple-zeta basis on every atom moved 21 smaller cases' barriers by 1.2 kJ/mol (1.4%) on average, and by at most 4. The forces leave out the grid's response. Adding it, on a finer grid, moved 34 structures' free energies by 0.3 kJ/mol on average (0.4% of a typical barrier), and by at most 3.", "separate_reactants": {"about": "The zero of every level is the cluster alone at 1 mol/L, and the etchant together with its waters at 1 mol/L, each in the continuum. The etchant's waters are arranged as in a further search, for forms with fewer hydrogen bonds, whose softer vibrations lower the free energy. ", "cluster": {"centre": "Si5", "centre's_charge": 1.98, "centre's_neighbours": [{"atoms": "Si5–O4", "group": "O(B), which leaves", "length_ang": 1.634, "bond_order": 0.67, "charge": -0.89, "hydrogen_bonds_accepted": 0}, {"atoms": "Si5–O6", "group": "OH", "length_ang": 1.635, "bond_order": 0.75, "charge": -0.91, "hydrogen_bonds_accepted": 0, "angle_from_the_leaving_atom": 105}, {"atoms": "Si5–O7", "group": "OH", "length_ang": 1.631, "bond_order": 0.76, "charge": -0.91, "hydrogen_bonds_accepted": 0, "angle_from_the_leaving_atom": 113}, {"atoms": "Si5–O8", "group": "OH", "length_ang": 1.629, "bond_order": 0.76, "charge": -0.91, "hydrogen_bonds_accepted": 0, "angle_from_the_leaving_atom": 109}], "highest_filled_eV": -11.565, "lowest_empty_eV": 0.49}, "etchant_with_its_waters": {"molecules": "HO₂⁻ + 3 H₂O", "highest_filled_eV": -8.871, "imaginary_modes_counted_as_real_per_cm": ["54i"]}}, "mechanism": "associative: the centre takes a new group, and the bond breaks afterwards", "lowest_path_found": [{"point": "the reactants' complex", "molecules": "BSiH₄O₆⁻ + H₂O₂ + 3 H₂O", "free_energy_at_25_C_kJ_per_mol": {"ωB97M-V": -6.4, "PBE0-D3(BJ)": -12.7, "r²SCAN-D4": -15.9, "LC-ωPBE-D3(BJ)": -3.3, "ωB97M-V in C-PCM": -14.0}, "energy_without_thermal_terms_by_ωB97M-V_kJ_per_mol": -91.0, "centre": "Si5", "centre's_charge": 1.9, "centre's_neighbours": [{"atoms": "Si5–O4", "group": "O(B), which leaves", "length_ang": 1.649, "bond_order": 0.65, "charge": -0.88, "hydrogen_bonds_accepted": 0}, {"atoms": "Si5–O6", "group": "O", "length_ang": 1.595, "bond_order": 0.9, "charge": -1.05, "hydrogen_bonds_accepted": 3, "angle_from_the_leaving_atom": 113}, {"atoms": "Si5–O7", "group": "OH", "length_ang": 1.648, "bond_order": 0.74, "charge": -0.94, "hydrogen_bonds_accepted": 0, "angle_from_the_leaving_atom": 107}, {"atoms": "Si5–O8", "group": "OH", "length_ang": 1.655, "bond_order": 0.72, "charge": -0.92, "hydrogen_bonds_accepted": 0, "angle_from_the_leaving_atom": 102}]}, {"point": "saddle 1", "what": "Between the two ends of its descents, Si5–O9 forms.", "unstable_mode_per_cm": "148i", "that_mode_mostly_changes": ["Si5–O9"], "free_energy_at_25_C_kJ_per_mol": {"ωB97M-V": 25.8, "PBE0-D3(BJ)": 27.2, "r²SCAN-D4": 19.4, "LC-ωPBE-D3(BJ)": 33.3, "ωB97M-V in C-PCM": 16.8}, "energy_without_thermal_terms_by_ωB97M-V_kJ_per_mol": -58.7, "centre": "Si5", "centre's_charge": 1.89, "centre's_neighbours": [{"atoms": "Si5–O4", "group": "O(B), which leaves", "length_ang": 1.688, "bond_order": 0.59, "charge": -0.89, "hydrogen_bonds_accepted": 0}, {"atoms": "Si5–O6", "group": "OH", "length_ang": 1.657, "bond_order": 0.72, "charge": -0.91, "hydrogen_bonds_accepted": 0, "angle_from_the_leaving_atom": 96}, {"atoms": "Si5–O7", "group": "OH", "length_ang": 1.645, "bond_order": 0.75, "charge": -0.94, "hydrogen_bonds_accepted": 0, "angle_from_the_leaving_atom": 98}, {"atoms": "Si5–O8", "group": "OH", "length_ang": 1.657, "bond_order": 0.71, "charge": -0.9, "hydrogen_bonds_accepted": 1, "angle_from_the_leaving_atom": 98}, {"atoms": "Si5–O9", "group": "O(O)", "length_ang": 2.298, "bond_order": 0.24, "charge": -0.54, "hydrogen_bonds_accepted": 2, "angle_from_the_leaving_atom": 178}]}, {"point": "intermediate 1", "what": "an adduct", "molecules": "BSiH₆O₈⁻ + 3 H₂O", "free_energy_at_25_C_kJ_per_mol": {"ωB97M-V": 5.8, "PBE0-D3(BJ)": 11.9, "r²SCAN-D4": 4.6, "LC-ωPBE-D3(BJ)": 14.5, "ωB97M-V in C-PCM": -3.9}, "energy_without_thermal_terms_by_ωB97M-V_kJ_per_mol": -81.7, "centre": "Si5", "centre's_charge": 1.88, "centre's_neighbours": [{"atoms": "Si5–O4", "group": "O(B), which leaves", "length_ang": 1.725, "bond_order": 0.54, "charge": -0.89, "hydrogen_bonds_accepted": 0}, {"atoms": "Si5–O6", "group": "OH", "length_ang": 1.689, "bond_order": 0.67, "charge": -0.88, "hydrogen_bonds_accepted": 1, "angle_from_the_leaving_atom": 89}, {"atoms": "Si5–O7", "group": "OH", "length_ang": 1.69, "bond_order": 0.67, "charge": -0.89, "hydrogen_bonds_accepted": 1, "angle_from_the_leaving_atom": 91}, {"atoms": "Si5–O8", "group": "OH", "length_ang": 1.693, "bond_order": 0.66, "charge": -0.89, "hydrogen_bonds_accepted": 1, "angle_from_the_leaving_atom": 92}, {"atoms": "Si5–O9", "group": "O(O)", "length_ang": 1.829, "bond_order": 0.5, "charge": -0.59, "hydrogen_bonds_accepted": 0, "angle_from_the_leaving_atom": 176}]}, {"point": "saddle 2", "what": "Between the two ends of its descents, Si5–O4 breaks and H17 moves from O7 to O4.", "unstable_mode_per_cm": "55i", "that_mode_mostly_changes": ["O4–Si5"], "free_energy_at_25_C_kJ_per_mol": {"ωB97M-V": 44.9, "PBE0-D3(BJ)": 47.4, "r²SCAN-D4": 41.1, "LC-ωPBE-D3(BJ)": 54.1, "ωB97M-V in C-PCM": 33.5}, "energy_without_thermal_terms_by_ωB97M-V_kJ_per_mol": -37.3, "centre": "Si5", "centre's_charge": 1.91, "centre's_neighbours": [{"atoms": "Si5–O4", "group": "O(B), which leaves", "length_ang": 2.498, "bond_order": 0.14, "charge": -0.89, "hydrogen_bonds_accepted": 1}, {"atoms": "Si5–O6", "group": "OH", "length_ang": 1.64, "bond_order": 0.74, "charge": -0.9, "hydrogen_bonds_accepted": 1, "angle_from_the_leaving_atom": 85}, {"atoms": "Si5–O7", "group": "OH", "length_ang": 1.644, "bond_order": 0.74, "charge": -0.92, "hydrogen_bonds_accepted": 0, "angle_from_the_leaving_atom": 77}, {"atoms": "Si5–O8", "group": "OH", "length_ang": 1.643, "bond_order": 0.74, "charge": -0.92, "hydrogen_bonds_accepted": 0, "angle_from_the_leaving_atom": 77}, {"atoms": "Si5–O9", "group": "O(O)", "length_ang": 1.698, "bond_order": 0.63, "charge": -0.58, "hydrogen_bonds_accepted": 0, "angle_from_the_leaving_atom": 171}], "other_changing_bonds": [{"atoms": "O4–H17", "length_ang": 2.091, "bond_order": 0}]}, {"point": "the products' complex", "molecules": "SiH₃O₅⁻ + BH₃O₃ + 3 H₂O", "free_energy_at_25_C_kJ_per_mol": {"ωB97M-V": 13.3, "PBE0-D3(BJ)": 10.1, "r²SCAN-D4": 4.5, "LC-ωPBE-D3(BJ)": 20.1, "ωB97M-V in C-PCM": 7.0}, "energy_without_thermal_terms_by_ωB97M-V_kJ_per_mol": -69.9, "centre": "Si5", "centre's_charge": 1.9, "centre's_neighbours": [{"atoms": "Si5–O4", "group": "OH(B), which leaves", "length_ang": 3.682, "bond_order": 0, "charge": -0.79, "hydrogen_bonds_accepted": 0}, {"atoms": "Si5–O6", "group": "O", "length_ang": 1.571, "bond_order": 0.99, "charge": -1.09, "hydrogen_bonds_accepted": 2}, {"atoms": "Si5–O7", "group": "OH", "length_ang": 1.649, "bond_order": 0.73, "charge": -0.92, "hydrogen_bonds_accepted": 0}, {"atoms": "Si5–O8", "group": "OH", "length_ang": 1.663, "bond_order": 0.67, "charge": -0.89, "hydrogen_bonds_accepted": 1}, {"atoms": "Si5–O10", "group": "O(O)", "length_ang": 1.691, "bond_order": 0.62, "charge": -0.59, "hydrogen_bonds_accepted": 0}]}], "barrier": {"at_25_C_kJ_per_mol": {"ωB97M-V": 51.3, "PBE0-D3(BJ)": 60.1, "r²SCAN-D4": 57.0, "LC-ωPBE-D3(BJ)": 57.4, "ωB97M-V in C-PCM": 47.5}, "range_over_the_methods_kJ_per_mol": 12.6, "that_range_as_percent_of_ωB97M-V's_barrier": 25, "by_ωB97M-V_it_runs": "from the reactants' complex to saddle 2", "its_parts_by_ωB97M-V_kJ_per_mol": {"energy_in_a_vacuum": 55.2, "the_continuum": -1.5, "zero_point_energy": -3.2, "thermal_enthalpy": -1.1, "minus_T_times_entropy": 1.9}, "the_same_rise_by_the_structures'_B3LYP-D4_kJ_per_mol": 66.6}, "rates": [{"celsius": 25, "barrier_by_ωB97M-V_kJ_per_mol": 51.3, "log10_of_the_rate_per_second_with_1_mol_per_L_of_etchant": {"ωB97M-V": 3.8, "PBE0-D3(BJ)": 2.3, "r²SCAN-D4": 2.8, "LC-ωPBE-D3(BJ)": 2.7, "ωB97M-V in C-PCM": 4.5}, "log10_of_the_dilute_rate_constant_from_the_separate_reactants_by_ωB97M-V_L_per_mol_s": 4.9}, {"celsius": 80, "barrier_by_ωB97M-V_kJ_per_mol": 57.3, "log10_of_the_rate_per_second_with_1_mol_per_L_of_etchant": {"ωB97M-V": 4.4, "PBE0-D3(BJ)": 4.0, "r²SCAN-D4": 4.4, "LC-ωPBE-D3(BJ)": 3.0, "ωB97M-V in C-PCM": 5.8}}], "net_reaction": {"about": "That bond's reaction with the neutral reagent, between separate molecules in the continuum with no explicit water, each at 1 mol/L but for water, which is pure. Against eight measured equilibria, ωB97M-V's net reactions are 28 kJ/mol (109%) too favourable for the four in which HF replaces a borate's OH, and 6 (47%) off on average for the rest.", "smiles": "OB(O)O[Si](O)(O)O + OO >> OB(O)O + OO[Si](O)(O)O", "free_energy_at_25_C_kJ_per_mol": {"ωB97M-V": 13.3, "PBE0-D3(BJ)": 13.6, "r²SCAN-D4": 10.6, "LC-ωPBE-D3(BJ)": 15.5, "CCSD(T)": 13.2, "ωB97M-V in C-PCM": 13.4}, "energy_without_thermal_terms_by_ωB97M-V_kJ_per_mol": 19.0}, "starts_in_the_search": 7509, "series": ["Si(OH)₃ bound to a glass's dopant through O, in which what changes is the group that leaves", "Si(OH)₃–OB(OH)₂ with each etchant"], "structures_ang": {"the separate cluster": ["O 2.422 1.452 0.560", "B 1.533 0.458 0.258", "O 1.956 -0.838 0.142", "O 0.203 0.745 0.060", "Si -1.135 -0.137 -0.262", "O -1.400 -1.011 1.094", "O -0.992 -1.056 -1.603", "O -2.360 0.864 -0.652", "H 2.009 2.328 0.617", "H 2.907 -0.954 0.293", "H -2.158 -1.614 1.121", "H -0.351 -1.783 -1.606", "H -2.633 1.546 -0.021"], "the reactants' complex": ["O -2.807 0.594 -1.090", "B -2.542 0.852 0.223", "O -3.622 0.754 1.077", "O -1.320 1.192 0.739", "Si 0.259 1.443 0.335", "O 0.801 0.393 -0.738", "O 1.124 1.377 1.735", "O 0.239 3.015 -0.181", "O 3.024 -0.763 -0.018", "O 2.789 -0.808 1.408", "O 1.120 -2.879 1.567", "O -0.320 -2.039 -0.565", "O -0.755 0.603 -2.859", "H -2.049 0.646 -1.727", "H -3.381 0.948 1.995", "H 2.185 -0.304 -0.361", "H 1.747 0.613 1.777", "H 1.087 3.395 -0.455", "H 2.216 -1.625 1.513", "H 0.536 -2.648 0.795", "H 1.529 -3.726 1.333", "H 0.064 -1.120 -0.644", "H -1.268 -1.904 -0.420", "H -0.605 1.458 -3.289", "H -0.050 0.533 -2.149"], "saddle 1": ["O -2.645 3.068 0.894", "B -3.154 1.822 1.175", "O -4.433 1.795 1.691", "O -2.464 0.667 0.964", "Si -0.897 0.283 0.466", "O -1.340 -0.808 -0.700", "O -0.326 -0.290 1.898", "O -0.442 1.797 -0.030", "O 1.207 -0.288 -0.259", "O 1.889 -1.108 0.734", "O 1.555 -3.500 -0.581", "O 1.711 -1.559 -2.538", "O 2.311 2.051 -0.461", "H -1.746 2.960 0.516", "H -4.734 0.892 1.873", "H -0.577 -1.236 -1.115", "H 0.566 -0.697 1.798", "H 0.507 2.001 -0.185", "H 1.758 -2.025 0.380", "H 1.594 -2.981 -1.419", "H 0.649 -3.843 -0.539", "H 2.617 -1.382 -2.834", "H 1.575 -0.985 -1.728", "H 2.758 2.286 0.365", "H 2.061 1.080 -0.364"], "intermediate 1": ["O -2.404 1.771 0.726", "B -1.150 1.905 0.170", "O -0.689 3.199 0.005", "O -0.436 0.815 -0.202", "Si 1.223 0.473 -0.530", "O 0.745 -0.846 -1.471", "O 1.522 0.178 1.106", "O 1.468 2.027 -1.156", "O 2.979 0.208 -0.966", "O 3.394 -1.167 -0.704", "O -1.568 -2.190 -1.011", "O -2.747 -0.937 1.094", "O -0.453 -0.846 2.778", "H -2.630 0.819 0.853", "H 0.188 3.150 -0.430", "H 1.489 -1.403 -1.750", "H 2.437 -0.062 1.312", "H 2.371 2.234 -1.438", "H 4.050 -1.307 -1.407", "H -0.731 -1.689 -1.193", "H -2.079 -2.133 -1.832", "H -2.385 -1.418 0.303", "H -3.564 -1.398 1.340", "H -1.265 -0.896 2.233", "H 0.234 -0.489 2.171"], "saddle 2": ["O -0.707 2.581 1.737", "B -0.377 1.695 0.720", "O -0.404 2.248 -0.581", "O -0.048 0.413 0.853", "Si 0.286 -1.225 -1.003", "O -0.087 0.024 -1.997", "O 1.770 -1.168 -0.299", "O -0.949 -1.895 -0.152", "O 0.447 -2.515 -2.096", "O 1.530 -2.299 -3.036", "O 0.119 -0.627 -4.648", "O -0.711 1.461 4.280", "O 0.341 -0.760 3.139", "H -0.693 2.176 2.635", "H -0.694 3.169 -0.630", "H -0.214 0.920 -1.594", "H 1.785 -0.479 0.388", "H -1.217 -1.307 0.575", "H 1.068 -1.805 -3.766", "H -0.713 -0.985 -4.995", "H -0.115 -0.228 -3.777", "H -0.314 0.596 4.000", "H -0.048 1.870 4.856", "H 0.180 -0.323 2.237", "H -0.236 -1.538 3.154"], "the products' complex": ["O 1.978 0.197 -0.984", "B 1.755 -0.621 -2.069", "O 2.484 -0.301 -3.199", "O 0.894 -1.674 -2.094", "Si -0.601 -1.361 1.256", "O -0.902 -1.836 -0.211", "O -0.716 -2.572 2.370", "O 0.914 -0.684 1.344", "O -1.335 0.455 2.921", "O -1.723 -0.160 1.655", "O -2.064 0.140 -1.613", "O -0.248 2.089 -0.874", "O -0.407 2.675 1.786", "H 1.594 -0.128 -0.133", "H 2.263 -0.870 -3.951", "H 0.250 -1.750 -1.318", "H -0.571 -2.353 3.304", "H 1.200 -0.253 2.163", "H -1.669 -0.637 -1.123", "H -1.948 -0.069 -2.552", "H -0.934 1.431 -1.147", "H -0.345 2.460 0.817", "H 0.592 1.602 -0.983", "H -0.960 1.323 2.584", "H 0.498 2.897 2.052"]}, "run_times": ["search by a learned potential (OrbMol-v2) plus a model of solvation (25 atoms): 604 s on 32 vCPUs (Intel Xeon).", "convergence of saddles, with the descents to their ends, by B3LYP-D4 in C-PCM water, in PySCF, 2 runs (25 atoms): 639 to 745 s each on 8 vCPUs (AMD EPYC).", "relaxation of the lowest candidates by B3LYP-D4 in C-PCM water, in PySCF, 3 runs (25 atoms): 400 to 612 s each on 8 vCPUs (AMD EPYC, Intel Xeon).", "vibrations by B3LYP-D4 in C-PCM water, in PySCF, 6 runs (13 to 25 atoms): 165 to 1,165 s each on 16 vCPUs (AMD EPYC, Intel Xeon).", "search by a learned potential (OrbMol-v2) plus a model of solvation, 2 runs (12 to 13 atoms): 172 to 329 s each on 16 vCPUs (AMD EPYC).", "relaxation of the lowest candidates by B3LYP-D4 in C-PCM water, in PySCF, 5 runs (4 to 13 atoms): 19 to 233 s each on 4 vCPUs (AMD EPYC).", "vibrations by B3LYP-D4 in C-PCM water, in PySCF, 4 runs (4 to 12 atoms): 13 to 170 s each on 4 vCPUs (AMD EPYC).", "search by a learned potential (OrbMol-v2) plus a model of solvation, 3 runs (4 to 10 atoms): 60 to 228 s each on 4 vCPUs (AMD EPYC).", "def2-TZVPD single points in PySCF, in four functionals in SMD water, and in ωB97M-V also in C-PCM and a vacuum, 10 runs (4 to 25 atoms): 22 to 1,324 s each on 4 vCPUs (AMD EPYC, Intel Xeon)."]}